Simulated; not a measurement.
{"formula": "Zr2IrPt5", "space_group": "Pbam", "property": "Bader charges", "method": {"name": "r²SCAN, with Bader's analysis of the density", "program": "our DFT code", "known_error": "In our tests on over 100 crystals, our DFT code's and VASP's mean charges of an element differed by 0.01 e in the median, and by about 0.3 e at most, in perchlorates, where our DFT code's match a calculation with all the electrons."}, "notes": ["A Bader charge is not an oxidation state: in a salt it's usually smaller, and in an alloy it also counts how the atoms share the space.", "Our own script averages the atoms' charges, and gives any maximum of the density on a bond between two like atoms of a non-metal or metalloid to those atoms.", "Electrons between the atoms, as in an electride, count as an atom's unless the density has a maximum there.", "The values leave out spin–orbit coupling."], "structure": {"cell": {"a": 5.681, "b": 11.365, "c": 3.99}, "sites": [["Zr", "4g", 0.2435, 0.1224, 0], ["Ir", "2b", 0, 0, 0.5], ["Pt", "2d", 0, 0.5, 0.5], ["Pt", "4g", 0.2496, 0.8756, 0], ["Pt", "4h", 0.0029, 0.7504, 0.5]], "relaxed_in": "r²SCAN", "starting_structure": "a calculated one from the Alexandria database"}, "values": {"mean_charges_e": {"Zr": 1.94, "Ir": -0.6, "Pt": -0.66}, "mean_basin_volumes_Å3": {"Zr": 11.4, "Ir": 17.5, "Pt": 17.7}}, "ground_state": {"method": "r²SCAN", "program": "our DFT code", "energy_above_hull_meV_per_atom": 10, "magnetic_order": "none"}, "run_times": {"this_property": ["Our DFT code, r²SCAN single point with Bader charges (16 atoms, 324 k-points): 17 s on 16 vCPUs (AMD EPYC)."]}}